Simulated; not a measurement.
{"property": "how strain changes a point defect's energies", "host": "WC-type TaN", "formula": "TaN", "defect": "B on a site of N", "symbol": "B_N", "method": "Plane-wave PAW DFT, in a supercell of 96 sites with 5×5×4 k-points, Methfessel–Paxton smearing of 0.2 eV and the defect's own symmetry, at 0 K and without vibrations, dispersion or spin–orbit coupling. It started on that site and was rattled and relaxed, and no other site was searched. PBEsol relaxed the atoms to 0.005 eV/Å without strain, and to 0.01 at each strain of the series. r²SCAN and RPBE each moved the atoms again, without strain. Each method has its own lattice and elastic constants, and its cutoff's middle is 510 eV in PBEsol, 570 eV in r²SCAN and 510 eV in RPBE. Each relaxed cell was searched for lower electronic states of that symmetry. A strained one starts from the unstrained structure and magnetic order, so another form may come lower under strain. Dipoles come from the stress less the perfect supercell's, averaged over the defect's own symmetry.", "known_error": "On about 4×4×4 k-points the main method (PBEsol, or RPBE in Fe, Co and Ni) missed 63 measured volumes of solutes and vacancies in elemental metals by just over 25% of their mean size on average, with every clear sign right, which narrowly fails a mark that was set beforehand. It was worst in iron and for both vacancies that were checked, whose contractions came out about twice the measured ones. No compound was checked. The series' departures from straight lines depend on the k-mesh, and are unsure.", "definitions": "Strain and stress are positive in tension. The conventional cell's a lies along x and its b in the plane of x and y, and tensors are listed as xx, yy, zz, yz, xz and xy. The elastic dipole is minus the formation energy's slope in the strain, with the atoms' chemical potentials fixed. The relaxation volume is that energy's slope in the pressure, where 1 Å³ is 6.24 meV/GPa. It's the crystal's change of volume at a fixed number of sites. An atom's listed neighbours are only its nearest, and may leave out bonds that are over about a tenth longer. Under biaxial strain the crystal is a film on the named plane with a free face, and under uniaxial stress a bar along the named direction with free sides, both by linear elasticity.", "notes": ["In this host the slopes under biaxial strain or uniaxial stress may depend on the k-mesh. In three of eight repeats on a finer k-mesh in non-cubic metals, a single defect's slope under biaxial strain or uniaxial stress moved by 12 to 17%, while its volume held."], "host_crystal": {"space_group": "P-6m2", "a_b_c_Å": {"PBEsol": [2.924, 2.924, 2.871], "r²SCAN": [2.936, 2.936, 2.885], "RPBE": [2.964, 2.964, 2.913]}, "volume_per_atom_Å3": {"PBEsol": 10.63, "r²SCAN": 10.77, "RPBE": 11.08}, "bulk_modulus_GPa": {"PBEsol": 359, "r²SCAN": 356, "RPBE": 319}, "elastic_constants_in_PBEsol_GPa": {"C11": 666, "C12": 216, "C13": 156, "C33": 852, "C44": 254, "C66": 225}}, "structure_in_PBEsol": {"point_group_within_0.04_Å": "-6m2", "in_words": "One B has 6 Ta at 2.23 Å, and lies on a site of N, which in the perfect crystal has 6 neighbours at a mean 2.22 Å.", "nearest_atoms_Å": ["B 0.00 0.00 0.00", "Ta 1.47 0.85 1.44", "Ta 0.00 -1.70 1.44", "Ta -1.47 0.85 -1.44", "Ta -1.47 0.85 1.44", "Ta 1.47 0.85 -1.44", "Ta 0.00 -1.70 -1.44"]}, "Bader_charges_and_volumes_in_PBEsol": "B -1.26 e and 9.7 Å³; the perfect host's N -1.57 e and 9.6 Å³; the perfect host's Ta +1.57 e and 11.6 Å³", "elastic_dipole_eV": {"PBEsol": [8.5, 8.5, 5.0, 0.0, 0.0, 0.0], "r²SCAN": [9.5, 9.5, 5.6, 0.0, 0.0, 0.0], "RPBE": [8.5, 8.5, 5.4, 0.0, 0.0, 0.0]}, "relaxation_volume_Å3": {"PBEsol": 3.3, "r²SCAN": 3.8, "RPBE": 3.8}, "slopes_of_the_formation_energy": {"meV_per_%_of_biaxial_strain": {"(0 0 1)": {"PBEsol": -151, "r²SCAN": -170, "RPBE": -151}}, "meV_per_%_of_strain_under_uniaxial_stress": {"[1 0 0]": {"PBEsol": -53, "r²SCAN": -60, "RPBE": -54}}}, "agreement_of_the_methods": "Each of the defect's volumes and slopes has 3 methods. Of the 3 that aren't close to zero, they agree on every sign, and their range is a median 12% of the largest size.", "series_in_PBEsol": {"hydrostatic_pressure": {"volume_change_%": [-1.5, 0.0, 1.5], "pressure_GPa": [5.57, 0.0, -5.19], "defect": {"change_in_formation_energy_meV": [111, 0, -113], "mean_distance_from_B_to_its_6_nearest_Ta_Å": [2.217, 2.227, 2.238]}}, "biaxial_strain_on_(0 0 1)": {"strain_%": [-2.0, -1.0, 0.0, 1.0, 2.0], "stress_GPa": [-17.87, -8.59, 0.0, 7.93, 15.24], "volume_change_per_unit_strain": 1.63, "defect": {"change_in_formation_energy_meV": [304, 151, 0, -152, -306], "mean_distance_from_B_to_its_6_nearest_Ta_Å": [2.209, 2.218, 2.227, 2.237, 2.246]}}, "uniaxial_stress_along_[1 0 0]": {"strain_%": [-1.0, 0.0, 1.0], "stress_GPa": [-6.01, 0.0, 5.63], "volume_change_per_unit_strain": 0.58, "defect": {"change_in_formation_energy_meV": [53, 0, -54], "mean_distance_from_B_to_its_6_nearest_Ta_Å": [2.224, 2.227, 2.231]}}}, "run_times": ["PBEsol relaxation, in the DFT code (96 atoms): 31 s on 32 vCPUs (AMD EPYC).", "PBEsol relaxation and search for lower states of the perfect supercell, in the DFT code (96 atoms): 102 s on 32 vCPUs (AMD EPYC).", "PBEsol relaxation and search for lower states, in the DFT code (96 atoms): 222 s on 32 vCPUs (AMD EPYC).", "PBEsol relaxations and searches for lower states under strain of the perfect supercell, in the DFT code, 3 runs (96 atoms): 244 to 500 s each on 32 vCPUs (AMD EPYC).", "PBEsol relaxations and searches for lower states under strain, in the DFT code, 3 runs (96 atoms): 589 to 4,433 s each on 32 vCPUs (AMD EPYC 9755, Intel Xeon).", "r²SCAN relaxation and search for lower states of the perfect supercell, in the DFT code (96 atoms): 177 s on 32 vCPUs (AMD EPYC).", "r²SCAN relaxation and search for lower states, in the DFT code (96 atoms): 505 s on 32 vCPUs (Intel Xeon).", "RPBE relaxation and search for lower states of the perfect supercell, in the DFT code (96 atoms): 99 s on 32 vCPUs (AMD EPYC).", "RPBE relaxation and search for lower states, in the DFT code (96 atoms): 449 s on 32 vCPUs (AMD EPYC 9755)."]}